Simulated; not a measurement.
{"material": "amorphous As₁₉P₁₅Sb₁₀Te₅₆", "family": "selector and phase-change alloys", "design": {"base": "Te", "second": "Sb", "second_percent": 10, "third": "P", "third_percent": 15, "fourth": "As", "fourth_percent": 19}, "nominal_atomic_percent": {"As": 19.0, "P": 15.0, "Sb": 10.0, "Te": 56.0}, "method": "One cell of this glass, which learned potentials quenched from the melt and DFT then relaxed. One cell's values scatter about the glass's. The melts were cooled under a load, which was chosen to bring six trial glasses near their measured densities. So fast a quench leaves more disorder than a real glass has, and the composition may really crystallise or unmix. VASP then calculated the cells in r²SCAN+rVV10 at one k-point, without spin. A cell counts as relaxed if no force is over 0.15 eV/Å. A learned potential proposes how the ions follow a strain or a field, and directions in which it slides are pinned. That can leave one cell's modulus a fifth too high. The moduli are Voigt's averages, an upper bound. Neighbours are counted within 0.4 Å of the sum of their covalent radii but not across four-membered rings, and their means are over the atoms. The mean bond length averages each kind of bond's median. The formation energy is from the elements' crystals and molecules, whose runs had their own cutoff and k-meshes, with no correction. The electrons' responses are plain r²SCAN's. The spectrum is of independent electrons on a finer mesh, with the empty bands raised by HSE06's shift. Tauc's line is fitted where α is 100,000 to 400,000 per cm. The index is at 1550 nm, from that spectrum alone. The index leaves out the defects' absorption, below the Tauc gap or under 0.25 eV in r²SCAN. A nearly gapless cell's index can be a fifth from the others'.", "check_against_measurements": {"summary": "Against measurements on chalcogenide films and glasses, this method's mean error, and its root-mean-square error in a change, were: density 3% low and 4% (32 cases, and 1 with no value); Young's modulus 14% low and 20% (32 cases); index 7% high and 11% (18 cases); dielectric constant κ 4% high and 24% (8 cases, and 2 with no value); Tauc gap 22% low and 29% (27 cases). Over amorphous materials of all sorts, they were 1% high and 2% for 50 bond lengths, and 1% high and 13% for 53 coordination numbers. Between like materials the Tauc gap did no better than predicting no change. There were too few cases to judge dielectric constant κ. No formation energy or thermal conductivity was compared.", "properties": {"density": {"bar": "met", "least_change_taken_as_resolved": "10%"}, "Young's modulus": {"bar": "missed, with an error in a change of 20%, against a bar of 13% and 44% for predicting no change", "least_change_taken_as_resolved": "22%"}, "refractive index": {"bar": "missed, with an error in a change of 11%, against a bar of 3.5% and 22% for predicting no change", "least_change_taken_as_resolved": "13%"}, "mean bond length": {"bar": "missed, with an error in a change of 2.7% among films, against a bar of 2% and 22% for predicting no change", "least_change_taken_as_resolved": "4%"}, "mean coordination number": {"bar": "missed, with an error in a change of 13% (15% among films), against a bar of 10% and 69% for predicting no change", "least_change_taken_as_resolved": "17%"}}, "failed": {"Tauc gap, between like materials": "an error in a change of 29%, against a bar of 9% and 24% for predicting no change"}}, "doubts": ["Its gap in r²SCAN is under 0.25 eV on the spectrum's finer mesh, and defect levels often inflate such a cell's ε∞, which here is 15.8."], "atoms_in_the_cell": {"As": 19, "P": 15, "Sb": 10, "Te": 56}, "density_g_per_cm3": 5.233, "youngs_modulus_gpa": 14.529, "mean_coordination": 2.52, "mean_bond_length_angstrom": 2.643, "formation_energy_ev_per_atom": 0.103, "static_dielectric_constant": 26.738, "refractive_index": 4.349, "tauc_gap_ev": 0.708, "bulk_modulus_gpa": 14.678, "shear_modulus_gpa": 5.442, "electronic_dielectric_constant": 15.84, "hse06_gap_between_levels_at_gamma_ev": 0.605, "failures": [], "structure_from_the_learned_potential": {"cubic_cell_side_angstrom": 14.503, "positions_angstrom": {"As": [[7.133, 5.964, 12.861], [8.482, 14.14, 3.642], [0.303, 3.881, 3.247], [0.594, 8.136, 4.784], [5.377, 2.91, 3.032], [10.59, 11.262, 9.289], [13.88, 1.618, 3.524], [5.546, 3.27, 7.573], [4.999, 6.68, 3.979], [8.886, 2.063, 3.104], [2.007, 3.774, 7.895], [1.655, 8.233, 13.441], [8.647, 10.827, 4.179], [10.005, 13.896, 5.583], [2.966, 12.896, 9.37], [10.207, 8.742, 7.314], [4.094, 8.869, 13.135], [2.765, 11.46, 0.492], [2.504, 5.995, 12.651]], "P": [[7.983, 5.18, 4.027], [6.561, 5.794, 2.428], [7.163, 0.34, 12.896], [10.93, 10.95, 6.974], [1.375, 9.313, 11.322], [2.981, 10.638, 12.064], [7.261, 3.127, 4.451], [7.466, 11.883, 11.156], [2.61, 7.949, 10.117], [4.236, 11.143, 10.343], [4.933, 14.135, 9.815], [5.384, 12.692, 11.486], [9.036, 11.835, 6.262], [8.45, 13.067, 12.764], [4.18, 7.177, 11.463]], "Sb": [[3.252, 9.414, 7.977], [6.159, 11.886, 7.107], [8.683, 8.509, 10.192], [10.848, 5.016, 11.349], [9.03, 2.594, 7.425], [10.731, 13.976, 12.003], [1.577, 0.652, 1.956], [8.973, 11.42, 0.233], [11.317, 5.285, 4.539], [13.458, 2.217, 13.426]], "Te": [[5.674, 3.815, 13.066], [0.763, 6.412, 9.748], [1.349, 2.931, 0.202], [6.614, 0.261, 6.026], [12.799, 7.93, 14.499], [7.73, 5.816, 10.289], [13.978, 5.041, 5.561], [12.138, 8.847, 4.035], [12.063, 10.092, 1.57], [0.595, 3.071, 10.084], [9.727, 13.811, 9.285], [13.565, 13.516, 6.705], [2.702, 12.022, 3.112], [6.067, 10.798, 4.51], [4.179, 5.551, 0.217], [1.104, 7.178, 2.407], [13.336, 4.985, 12.754], [0.317, 11.614, 14.026], [8.933, 2.035, 12.518], [12.37, 4.54, 8.794], [3.752, 4.416, 4.494], [14.41, 0.436, 9.704], [10.277, 13.579, 1.59], [11.198, 7.792, 11.243], [1.686, 14.185, 12.075], [3.346, 12.352, 6.737], [5.998, 8.91, 8.097], [6.687, 0.432, 0.888], [10.906, 2.469, 4.808], [9.993, 7.621, 0.651], [4.807, 0.473, 3.917], [12.684, 7.868, 7.522], [13.093, 11.169, 10.029], [7.12, 8.151, 1.827], [4.061, 4.943, 8.959], [3.734, 1.401, 11.195], [9.288, 5.082, 14.167], [11.66, 2.359, 1.098], [14.059, 10.318, 7.467], [13.836, 13.698, 1.022], [3.453, 1.652, 7.291], [7.065, 6.442, 6.108], [7.223, 9.697, 12.434], [2.696, 7.321, 6.168], [0.505, 10.781, 4.133], [9.903, 5.368, 7.468], [0.297, 1.424, 5.955], [9.353, 8.29, 4.739], [3.658, 8.137, 2.066], [7.061, 2.49, 9.607], [12.161, 13.063, 4.308], [6.289, 12.209, 1.022], [12.678, 4.834, 1.883], [11.362, 1.801, 8.851], [11.454, 11.296, 12.732], [3.443, 13.882, 14.341]]}}, "structure_relaxed_by_dft": {"cubic_cell_side_angstrom": 14.817, "positions_angstrom": {"As": [[7.299, 6.176, 13.356], [8.543, 14.728, 3.743], [0.604, 3.578, 3.594], [0.606, 7.617, 5.412], [5.642, 3.181, 2.93], [10.771, 11.681, 9.35], [14.273, 1.385, 3.514], [5.638, 3.236, 7.661], [5.153, 6.854, 4.06], [9.112, 2.254, 3.002], [2.148, 3.739, 8.258], [1.704, 8.427, 13.711], [8.896, 11.291, 4.196], [10.361, 14.349, 5.418], [3.201, 13.054, 9.595], [10.21, 9.295, 7.298], [4.158, 8.993, 13.443], [2.449, 11.783, 0.826], [2.509, 6.145, 12.896]], "P": [[8.202, 5.444, 3.951], [6.723, 6.141, 2.448], [7.328, 0.381, 13.085], [11.2, 11.42, 7.003], [1.482, 9.556, 11.591], [3.128, 10.813, 12.366], [7.514, 3.377, 4.342], [7.634, 12.147, 11.44], [2.613, 8.084, 10.396], [4.471, 11.341, 10.693], [5.075, 14.38, 10.181], [5.54, 12.923, 11.84], [9.352, 12.361, 6.247], [8.633, 13.402, 13.012], [4.207, 7.331, 11.717]], "Sb": [[3.227, 9.301, 8.127], [6.432, 11.727, 7.479], [8.722, 8.654, 10.544], [11.101, 5.285, 11.655], [9.259, 2.761, 7.527], [10.869, 14.435, 12.207], [1.157, 0.377, 1.548], [9.084, 11.964, 0.335], [11.915, 5.316, 4.467], [13.816, 2.655, 13.467]], "Te": [[5.873, 4.005, 13.585], [0.871, 6.419, 9.971], [1.4, 3.034, 0.05], [6.801, 0.428, 5.834], [13.031, 8.133, 0.309], [7.844, 5.981, 10.763], [14.232, 4.415, 5.871], [12.537, 9.329, 4.381], [12.569, 10.394, 1.856], [0.666, 3.033, 10.398], [9.99, 14.199, 9.484], [13.657, 13.357, 6.296], [1.729, 12.813, 3.158], [6.356, 11.089, 4.735], [4.177, 5.71, 0.175], [1.197, 7.191, 2.903], [13.567, 5.438, 13.108], [0.238, 11.661, 14.214], [9.065, 2.13, 12.844], [12.473, 4.882, 9.099], [4.019, 4.53, 4.52], [14.783, 0.419, 9.885], [10.406, 14.248, 1.359], [11.233, 8.086, 11.705], [1.583, 14.463, 12.202], [3.787, 12.563, 7.04], [6.006, 8.951, 8.252], [6.715, 0.528, 0.751], [11.166, 2.614, 4.691], [10.192, 7.901, 0.839], [4.983, 0.747, 3.79], [12.564, 8.056, 7.672], [13.185, 11.639, 10.396], [7.158, 8.545, 1.921], [4.284, 4.815, 9.309], [3.757, 1.257, 11.497], [9.471, 5.374, 14.723], [12.15, 2.622, 1.03], [14.518, 9.994, 7.957], [13.803, 14.01, 0.192], [3.541, 1.592, 7.58], [7.376, 6.352, 6.185], [7.355, 9.99, 12.72], [2.868, 6.988, 6.595], [0.651, 10.285, 5.319], [9.858, 5.619, 7.446], [0.828, 0.342, 5.464], [9.685, 8.756, 4.727], [3.652, 8.368, 2.392], [7.311, 2.48, 9.589], [12.204, 13.423, 3.802], [6.424, 12.61, 1.04], [13.63, 4.779, 2.012], [11.628, 2.197, 9.028], [11.622, 11.582, 12.703], [3.303, 14.05, 14.674]]}}, "run_times": ["melt and quench on a learned NEP in LAMMPS, and an anneal on PET-MAD-S 1.6, 6 runs (100 atoms): 841 to 1,252 s each on 4 vCPUs (AMD EPYC).", "r²SCAN+rVV10 relaxation in VASP, 6 runs (100 atoms): 1,027 to 2,634 s each on 16 vCPUs (AMD EPYC).", "r²SCAN response to a field in VASP, with no result, 2 runs: 106 to 112 s each on 16 vCPUs (AMD EPYC).", "r²SCAN+rVV10 elastic constants in VASP, 6 runs (100 atoms): 1,268 to 1,804 s each on 16 vCPUs (AMD EPYC, Intel Xeon).", "HSE06 levels in VASP, 4 runs (100 atoms): 197 to 233 s each on 16 vCPUs (AMD EPYC, Intel Xeon).", "r²SCAN optical spectrum in VASP, 4 runs (100 atoms): 776 to 1,381 s each on 16 vCPUs (AMD EPYC).", "r²SCAN response to a field in VASP, 2 runs (100 atoms): 2,810 to 6,985 s each on 16 vCPUs (AMD EPYC).", "r²SCAN+rVV10 force constants in VASP, 2 runs (100 atoms): 630 to 753 s each on 16 vCPUs (AMD EPYC, Intel Xeon)."]}